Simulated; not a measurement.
{"formula": "InP", "space_group": "F-43m", "property": "shifts of the vibrations at Γ with pressure", "method": {"name": "harmonic modes at Γ, from force constants by displacements in r²SCAN+rVV10, in cells with 2% less and more volume, with the shape and atoms relaxed", "program": "The DFT code, with our own scripts for the modes and their slopes", "known_error": "In our tests on 14 insulators without moments, half of 62 measured slopes, all under 10 cm⁻¹ per GPa, were met within 0.4, and nine in ten within 1.1."}, "notes": ["A Grüneisen parameter is −d ln ν/d ln V, and a slope is that times the frequency over the bulk modulus, both at zero pressure and 0 K.", "Polar modes are taken at their transverse frequencies.", "In our tests, two codes' Grüneisen parameters differed by up to 0.15 for lines above 170 cm⁻¹, and mostly by up to 0.4 for those from 90 to 150, and none under 90 was compared."], "caution": "The crystal's structure or ground state is in some doubt; see the notes after the results.", "values": {"highest_mode_slope_cm-1_per_GPa": 5.6, "highest_mode_gruneisen_parameter": 1.32, "least_gruneisen_parameter_of_modes_from_50_cm-1": 1.32, "modes": [{"frequency_cm-1": 300, "symmetry": "T2", "allowed_in": "Raman and infrared", "gruneisen_parameter": 1.32, "slope_cm-1_per_GPa": 5.6, "kinetic_energy_and_motion": "P 79%, In 21%"}], "bulk_modulus_GPa": 71}, "measured": ["The measured highest Raman-active phonon that isn't an LO mode is 304 cm⁻¹, at room temperature, by Raman scattering, on a single crystal (Park and Chung, Nanoscale Research Letters, 2019).", "A measured frequency includes anharmonicity, which a harmonic one leaves out, and a mode that the measurement doesn't see can lie higher.", "Measured: bulk modulus 71.1 GPa (zincblende, single crystal, 300 K, from measured elastic constants, ultrasonic wave velocities).", "Measured: bulk modulus 71 GPa (cubic).", "Measured: bulk modulus 71.1 GPa."], "structure": {"cell": {"a": 5.886}, "sites": [["In", "4a", 0, 0, 0], ["P", "4c", 0.25, 0.25, 0.25]], "relaxed_in": "r²SCAN+rVV10", "starting_structure": "a measured one from the Crystallography Open Database"}, "ground_state": {"method": "r²SCAN+rVV10", "program": "dft", "energy_above_hull_meV_per_atom": 0, "magnetic_order": "none"}, "notes_on_the_results": {"notes": ["A separate calculation of its harmonic spectrum, by frozen waves, found no imaginary mode at its own wavevectors.", "The remaining notes are on the crystal's structure and ground state.", "At its size, the gap in r²SCAN+rVV10 is typically 20 to 40% too narrow, by our tests, and can be under half the real one."]}, "run_times": {"this_property": ["r²SCAN+rVV10 relaxation in a fixed cell, 3 runs (2 atoms, 9×9×9 k-mesh, 1 step): 2 to 3 s each on 4 vCPUs, summing to 8 s.", "r²SCAN+rVV10 finite-difference Γ-point phonons with their ground state, 3 runs (2 atoms, 432 k-points): 12 s each on 4 vCPUs (AMD EPYC), summing to 36 s.", "Together these used 2.9 vCPU-minutes."]}}